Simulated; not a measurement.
{"formula": "Zr4Pd2O", "space_group": "Fd-3m", "property": "surface energy and work function", "of": {"face": "(1 1 1)", "terminations": ["3 Zr, with ZrO3 at 0.41 Å beneath it as cut", "3 Pd, with 3 Zr at 0.16 Å beneath it as cut"]}, "method": {"name": "r²SCAN on a slab", "program": "dft", "known_error": "In our r²SCAN tests on four faces of Fe and Ni, work functions were 0.25 to 1.0 eV too low, and Fe's mean surface energy matched measurement; other magnets' are untested."}, "notes": ["The slab was started in the crystal's magnetic order, and no other was tried at the face.", "The surface stress is rough: in our test on one face of a metal, it went from 0.8 to 1.9 N/m with the mesh and the thickness.", "The cut breaks 22.2 Zr–Pd (2.76 to 3.27 Å), 22.2 Zr–Zr (3.21 to 3.35 Å) and 4.4 Zr–O (2.32 Å) bonds per nm², for the two new faces together.", "The slab's two sides differ, so its energy and stress are their means, and any pair of numbers is in the order of the terminations.", "The slab is bare and stoichiometric. A learned potential (PET-OMat) chose its cut and starting positions, from which r²SCAN relaxed it, with its middle held. A reconstruction may have been missed, and no other thickness was tried."], "caution": "The crystal's structure or ground state is in some doubt; see the notes after the results.", "values": {"mean_surface_energy_J_per_m2": 1.82, "work_function_eV": [3.34, 3.96], "mean_tensile_surface_stress_averaged_over_directions_N_per_m": 3.3, "outer_atoms_move_out_from_slab_middle_A": [{"Zr": -0.22}, {"Pd": -0.41}]}, "structure": {"origin_choice": 2, "cell": {"a": 12.502}, "sites": [["Zr", "16c", 0, 0, 0], ["Zr", "48f", 0.4435, 0.125, 0.125], ["Pd", "32e", 0.2156, 0.2156, 0.2156], ["O", "16d", 0.5, 0.5, 0.5]], "relaxed_in": "r²SCAN", "starting_structure": "a measured one from the Crystallography Open Database", "slab": {"atoms": 56, "thickness_A": 14.4, "surface_cell": {"a": 8.84, "b": 8.84, "gamma": 120.0}}}, "ground_state": {"method": "r²SCAN", "program": "dft", "energy_above_hull_meV_per_atom": 3, "magnetic_order": "ferromagnetic", "kind_of_order_is_decided_in_this_method": false}, "notes_on_the_results": {"notes": ["Another cut of this face gives 1.85 J/m², as the mean of its two sides.", "The remaining notes are on the crystal's structure and ground state.", "The magnetic order is undecided, since the lowest states are too close to rank with confidence. DFT often gives a metal weak moments that the real one lacks, so this one's may not be real."]}, "run_times": {"this_property": ["The learned potential PET-OMat, first guess at the structure, which DFT may not use (28 atoms): 11 s on 4 vCPUs (Intel Xeon).", "The learned potential PET-OMat, screening and relaxations of candidate slabs, 3 runs (at most 96 atoms): from 67 s to 1.7 min (both of those: 1 face) on 16 vCPUs, summing to 4.1 min.", "r²SCAN relaxation in a fixed cell (56 atoms, 25 k-points, spin-polarised, cell with vacuum, 6 steps): 5.5 min on 16 vCPUs (AMD EPYC).", "r²SCAN relaxation in a fixed cell (56 atoms, 25 k-points, spin-polarised, cell with vacuum, 6 steps): 10 s on one H100 GPU.", "r²SCAN single point, 5 runs (spin-polarised): from 2.0 min (28 atoms, 441 k-points) to 4.3 min (28 atoms, 525 k-points) on 16 vCPUs, summing to 19 min.", "r²SCAN relaxation in a fixed cell, 4 runs (spin-polarised, cell with vacuum): from 7.3 min (56 atoms, 25 k-points, 7 steps) to 19 min (56 atoms, 25 k-points, 11 steps) on 16 vCPUs (AMD EPYC), summing to 54 min.", "r²SCAN single point, 4 runs (spin-polarised, cell with vacuum): from 5.3 min (56 atoms, 49 k-points) to 35 min (84 atoms, 35 k-points) on 16 vCPUs (AMD EPYC), summing to 60 min.", "Together these used 38 vCPU-hours and 10 s of an H100.", "These runs were for 6 cuts of its faces together."]}}